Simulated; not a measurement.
{"formula": "CoNi6Ga", "space_group": "P4/mmm", "property": "magnetic ground state among collinear orders", "method": {"name": "r²SCAN", "program": "dft", "known_error": "On metals of V to Ni other than oxides and halides in our tests, it told rightly whether a magnet has a net moment or is an antiferromagnet in 82 of 96, made strong magnets' net moments 14% too large on average, and gave moments to 13 of 22 that have no magnetic order. Its competing phases and elements may have used any of our builds. Put on one zero, their energies agreed within 0.13 meV per atom in nine of ten, but about one magnetic run in fifty ended in another state."}, "notes": ["The moments are spins alone, and a site's is that within a sphere whose radius is about 0.4 of its atom's shortest bond.", "A label such as Ni1 counts that element's sites, in the structure's order.", "Moments that are too large can reverse the polarisation's sign, as they do in iron.", "r²SCAN puts the magnetic metals Cr, Fe and Co too low in energy beside many of their compounds, so one that has been made can seem unstable, most of all where that element is among its competing phases.", "In our tests r²SCAN made most magnetic metals' net moments too large, a few by over half. A weak moment can be several times too large, and even a large one may not be real."], "caution": "Some of these results are doubtful; see the notes after them.", "structure": {"cell": {"a": 3.509, "c": 7.055}, "sites": [["Co", "1a", 0, 0, 0], ["Ni", "1c", 0.5, 0.5, 0], ["Ni", "1d", 0.5, 0.5, 0.5], ["Ni", "4i", 0, 0.5, 0.2449], ["Ga", "1b", 0, 0, 0.5]], "relaxed_in": "r²SCAN", "starting_structure": "a calculated one from the Alexandria database"}, "values": {"magnetic_order": "ferromagnetic", "kind_of_order_is_decided_in_this_method": true, "net_moment_μB_per_formula_unit": 5.42, "magnetisation_T": 0.73, "site_moments_μB": {"Co": 2.09, "Ni1": 0.81, "Ni2": 0.46, "Ni3": 0.65, "Ga": -0.03}, "spin_polarisation_at_fermi_level_percent": -64, "list_of_orders": [{"order": "parallel spins", "energy_meV_per_magnetic_atom": 0}, {"order": "spins opposed in none of the Co–Ni1 pairs at 2.48 Å, none of the Co–Co pairs at 3.51 Å and half at 7.05 Å", "energy_meV_per_magnetic_atom": 10.0}, {"order": "spins opposed in none of the Co–Ni1 pairs at 2.48 Å, none of the Co–Co pairs at 3.51 Å and all at 7.05 Å", "energy_meV_per_magnetic_atom": 19.7}]}, "ground_state": {"method": "r²SCAN", "program": "dft", "energy_above_hull_meV_per_atom": 11}, "notes_on_the_results": {"notes": ["By their coarse meshes of k-points, the list's energies can be several meV off.", "The polarisation is averaged over about 0.1 eV, and is negative since it favours the minority spin.", "This is the lowest state found from 12 collinear starts. The list's distances and energies, per magnetic atom, are from rougher runs with fewer k-points, on the structure relaxed from parallel spins. With the two compared states relaxed and with the full k-points, the best other state of short period (spins opposed in none of the Co–Ni1 pairs at 2.48 Å, none of Co–Co at 3.51 Å and all at 7.05 Å) lies 17.6 meV per magnetic atom higher. An order that turns over less often, as with two layers up and two down, or unevenly, as with one spin in four, lies closer to parallel spins, at +9.6 meV per magnetic atom with the full k-points, but isn't counted as the best other state. The list leaves out further states, from +61 up. The atoms that count as magnetic here are all of the Co and 5/6 of the Ni."]}}